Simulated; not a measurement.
{"formula": "Pd3Au", "space_group": "I4/mmm", "property": "optical response and colour of a metal", "method": {"name": "r²SCAN", "program": "dft", "known_error": "In our tests on 21 metals, its reflectance near 633 nm missed the measured one by 4 percentage points in the median, but by 19 to 28 in copper, TiN and AuAl₂, and in an earlier test by 38 in VN."}, "notes": ["The spectrum is that of independent particles, without local fields or spin–orbit coupling. The free electrons' damping isn't calculated, but taken as 0.1 eV. The transitions between bands are smeared by 0.1 eV, and their lifetimes, which would smooth peaks and dips, are left out.", "A reflectance is a flat surface's at normal incidence, and the colour is that of its mirror reflection in daylight. They and ε are means over polarisations. The film is free-standing and has that mean ε, and the sunlight is AM1.5G. The sphere is far smaller than the wavelength, and a value for a range is a mean over photon energy.", "r²SCAN puts the filled d bands of Au too high, so any transitions from them begin too low, in a true metal by some tenths of an eV. These are the figures of the magnetic order that is given, and can change much with that order. The plasma energy and colour can be far off if the moments are false.", "The lowest plasmon is taken as the first energy at which ε₁ rises through zero with an ε₂ under 2, or under 5 if that zero is sharp. The strongest peak of energy loss can lie far higher. Over 8 eV ε₁ often grazes zero, so the plasmon can be many eV wide, and another zero could have counted. Its energy hasn't been tested against measurement."], "caution": "The crystal's structure or ground state is in some doubt; see the notes after the results.", "values": {"unscreened_plasma_energy_of_free_electrons_eV": 4.96, "least_unscreened_plasma_energy_over_polarisations_eV": 4.55, "polarisation_of_plasmon_and_onset": "across c", "lowest_plasmon_eV": 22.93, "interband_onset_eV": null, "reflectance_percent": {"450 nm": 60, "550 nm": 66, "633 nm": 69, "650 nm": 70}, "permittivity_at_633_nm": {"ε1": -13, "ε2": 18}, "interband_ε2": {"0.5 eV": 157, "0.75 eV": 66, "1 eV": 44, "1.25 eV": 34, "1.5 eV": 27, "2 eV": 17, "3 eV": 9.9, "5 eV": 4.9}, "plasmonic_quality_−ε1/ε2_at_633_nm": 0.73, "colour_CIELAB": {"L*": 85, "a*": 0, "b*": 5, "C*": 5}, "sunlight_absorbed_by_an_opaque_piece_percent": 29, "daylight_through_a_10_nm_film_percent": 25, "width_of_hyperbolic_range_eV": 0.0, "absorption_of_a_small_sphere_in_water_um2_per_um3": {"400 to 700 nm": 18, "700 to 1350 nm": 3.5}, "mean_interband_ε2_from_800_to_2500_nm": 55}, "structure": {"cell": {"a": 3.964, "c": 7.928}, "sites": [["Pd", "2a", 0, 0, 0], ["Pd", "4d", 0, 0.5, 0.25], ["Au", "2b", 0, 0, 0.5]], "relaxed_in": "r²SCAN", "starting_structure": "a calculated one from the Alexandria database"}, "ground_state": {"method": "r²SCAN", "program": "dft", "energy_above_hull_meV_per_atom": 0, "magnetic_order": "ferromagnetic"}, "notes_on_the_results": {"notes": ["The free electrons' plasma energy is 4.96 eV (5.2 across c and 4.5 along c). The plasmon is given for light polarised across c, where the crystal conducts best. That polarisation's ε₁ first rises through zero at 7.29 eV, but with an ε₂ of 2.6 that is too damped to count as a plasmon. With such a loss a zero counts only if its width is under a fifth of its energy, and this one's width is 7.00 eV. The lowest zero that is sharp, or has little loss, is the plasmon at 22.93 eV.", "For light polarised across c, the ε₂ of the transitions between bands is already over 1 at 0.3 eV, the lowest energy that is looked at, so no onset is given. A clear window, in which it stays under 1 just above the plasmon, is looked for only where the plasmon lies under 5 eV.", "The absorption of a small sphere of it in water has no strong, clear peak between 0.5 and 5 eV, but rises to 98 μm² per μm³ by 5 eV. The sphere's plasmon needs ε₁ near −3.5 and a small ε₂.", "The remaining notes are on the crystal's structure and ground state.", "DFT often gives a metal weak moments that the real one lacks, so this one's may not be real.", "Spin–orbit coupling takes the ground state's largest spin moment from 0.24 to 0.15 μB."]}, "run_times": {"this_property": ["r²SCAN single point with independent-particle optics (4 atoms, 3,456 k-points, 73 bands, k·p interpolation between the k-points, spin-polarised): 2.6 min on 4 vCPUs (AMD EPYC)."]}}